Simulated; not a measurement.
{"formula": "MgSiO3", "space_group": "Cmcm", "property": "Seebeck coefficient against doping and temperature", "of": {"carriers": "electrons"}, "method": {"name": "Boltzmann equation at a constant relaxation time, on r²SCAN's bands with spin–orbit coupling", "program": "The DFT code and BoltzTraP2 26.3.1", "known_error": "In our only tests with gaps over 1 eV in r²SCAN, on three oxides and TiCoSb, whose gaps reach 2.2 eV, it fell short of all 14 measured coefficients, typically by a third."}, "notes": ["BoltzTraP2 interpolated the bands from 552 k-points that symmetry leaves distinct, and misses further points near the edges by about 1 meV.", "Each mass is that of one parabolic band with as many electrons and the same conductivity or Seebeck coefficient.", "The values without an axis are for grains of all orientations side by side.", "While one sign of carrier conducts, the coefficient depends on how the relaxation time changes with energy, and not on its length. The second set of values has scattering in proportion to the density of states, which in doped crystals missed measurements by more, nearly always falling short, and sometimes had the wrong sign.", "The highest power factor is sought among the dopings of 10¹⁷ to 10²¹ per cm³ that give the coefficient the carriers' own sign, and leave the Fermi level within 0.5 eV of the gap.", "Doping only moves the Fermi level in the static crystal's bands, which is crude at 10²¹ per cm³. Phonon drag and polarons are left out, and whether the crystal can be so doped or so heated isn't calculated.", "The remaining notes are on the crystal's structure and ground state.", "The gap in r²SCAN is typically 20 to 30% too narrow, by our tests."], "caution": "Some of these results are doubtful; see the notes after them.", "values": {"net_doping_per_cm3": [1e+18, 1e+19, 1e+20, 1e+21], "seebeck_coefficient_microvolt_per_K": {"300 K": [-377, -188, -56, null], "600 K": [-466, -272, -106, null], "900 K": [-520, -324, -145, null]}, "seebeck_coefficient_with_scattering_by_density_of_states_microvolt_per_K": {"300 K": [-328, -148, -35, null], "600 K": [-418, -226, -71, null], "900 K": [-470, -275, -103, null]}, "seebeck_coefficient_by_axis_microvolt_per_K": {"a": {"300 K": [-377, -189, -57, null], "600 K": [-468, -273, -107, null], "900 K": [-522, -326, -147, null]}, "b": {"300 K": [-376, -188, -55, null], "600 K": [-465, -270, -103, null], "900 K": [-518, -321, -142, null]}, "c": {"300 K": [-376, -188, -57, null], "600 K": [-467, -272, -106, null], "900 K": [-520, -324, -144, null]}}, "conductivity_over_relaxation_time_1e18_per_ohm_m_s": {"300 K": [0.07, 0.7, 6.6, null], "600 K": [0.068, 0.68, 6.5, null], "900 K": [0.067, 0.66, 6.4, null]}, "conductivity_over_relaxation_time_by_axis_1e18_per_ohm_m_s": {"a": {"300 K": [0.088, 0.88, 8.4, null], "600 K": [0.086, 0.86, 8.3, null], "900 K": [0.084, 0.84, 8.2, null]}, "b": {"300 K": [0.059, 0.58, 5.5, null], "600 K": [0.057, 0.56, 5.3, null], "900 K": [0.055, 0.55, 5.2, null]}, "c": {"300 K": [0.064, 0.63, 6.0, null], "600 K": [0.062, 0.62, 5.9, null], "900 K": [0.06, 0.6, 5.8, null]}}, "fermi_level_above_the_conduction_band_bottom_eV": {"300 K": [-0.05, 0.02, 0.19, null], "600 K": [-0.15, -0.02, 0.17, null], "900 K": [-0.27, -0.09, 0.15, null]}, "conductivity_mass_in_electron_masses": {"300 K": [0.4, 0.4, 0.42, null], "600 K": [0.41, 0.41, 0.43, null], "900 K": [0.42, 0.42, 0.44, null]}, "seebeck_mass_in_electron_masses": {"300 K": [0.4, 0.4, 0.41, null], "600 K": [0.41, 0.41, 0.41, null], "900 K": [0.41, 0.41, 0.42, null]}, "highest_power_factor_over_relaxation_time_1e10_W_per_m_K2_s": {"300 K": 2.7, "600 K": 7.5, "900 K": 13}, "doping_at_that_power_factor_per_cm3": {"300 K": 2e+19, "600 K": 7e+19, "900 K": 1e+20}, "seebeck_coefficient_at_that_power_factor_microvolt_per_K": {"300 K": -129, "600 K": -131, "900 K": -134}, "gap_of_these_bands_eV": 6.01}, "structure": {"cell": {"a": 2.685, "b": 9.093, "c": 6.656}, "sites": [["Mg", "4c", 0, 0.2601, 0.25], ["Si", "4a", 0, 0, 0], ["O", "4c", 0, 0.9272, 0.25], ["O", "8f", 0, 0.3739, 0.5557]], "relaxed_in": "r²SCAN", "starting_structure": "a calculated one from the Materials Project"}, "ground_state": {"method": "r²SCAN", "program": "dft", "energy_above_hull_meV_per_atom": 246, "magnetic_order": "none"}, "notes_on_the_results": {"notes": ["The bands have a gap of 6.01 eV, against a gap of 6.02 eV without spin–orbit coupling.", "Within 0.3 eV of their bottom, the conduction bands have minima at Γ (one valley).", "A null Seebeck coefficient at one doping is where the Fermi level would lie over 0.5 eV beyond the gap, which wasn't calculated.", "The remaining notes are on the crystal's structure and ground state.", "The crystal lies 246 meV per atom above another structure of this formula, a measured one (COD 1548551) in space group P2_1/c."]}, "run_times": {"this_property": ["r²SCAN+SOC single point with band energies, 3 runs (10 atoms, 120 k-points): from 10 s (bands at 276 k-points) to 17 s (bands at 204 k-points) on 16 vCPUs, summing to 42 s.", "BoltzTraP2, band interpolation and Boltzmann transport (10 atoms, 7 bands, 552 irreducible k-points): 8 s on 4 vCPUs (AMD EPYC).", "BoltzTraP2, band interpolation and search for valleys (10 atoms, 7 bands, 552 irreducible k-points): 5 s on 4 vCPUs (AMD EPYC).", "Together these used 12 vCPU-minutes."]}}